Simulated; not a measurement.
{"formula": "TlLuS2", "space_group": "R-3m", "property": "effective masses", "method": {"name": "r²SCAN without spin–orbit coupling or phonons, as the bare bands' conductivity masses, averaged over each edge's carriers at 300 K", "program": "The DFT code and BoltzTraP2 26.3.1", "known_error": "In our tests against HSE06 with spin–orbit coupling, r²SCAN's mean masses were 8% off for the electrons of 12 semiconductors and 13% off for the holes of nine, which were mostly too light."}, "notes": ["A carrier's mass is the harmonic mean over directions.", "The distance to the next band is the least at one k-point, among the states within 0.1 eV of the edge.", "Spin–orbit coupling on its heavy atoms can change the masses markedly.", "Coordinates of k are in the reciprocal axes of the conventional cell.", "The remaining notes are on the crystal's structure and ground state.", "The gap in r²SCAN is typically 20 to 30% too narrow, by our tests.", "With spin–orbit coupling a gap in r²SCAN is usually too narrow, so it needn't be nearer the real one than the gap without."], "values": {"electron_mass_mₑ": 0.8, "electron_masses_by_direction_mₑ": {"in the ab plane": 0.91, "along c": 0.65}, "electron_density_of_states_mass_mₑ": 1.7, "effective_density_of_conduction_states_at_300_K_per_cm3": 5.8e+19, "conduction_bottom_at": "zone-boundary point k = (0, 0.5, 1)", "distance_to_the_next_conduction_band_eV": 0.56, "hole_mass_mₑ": 0.37, "hole_masses_by_direction_mₑ": {"in the ab plane": 0.7, "along c": 0.19}, "hole_density_of_states_mass_mₑ": 0.44, "effective_density_of_valence_states_at_300_K_per_cm3": 7.3e+18, "valence_top_at": "zone-boundary point k = (0, 0, 1.5)", "distance_to_the_next_valence_band_eV": 0.9}, "structure": {"cell": {"a": 3.924, "c": 22.548}, "sites": [["Tl", "3a", 0, 0, 0], ["Lu", "3b", 0, 0, 0.5], ["S", "6c", 0, 0, 0.2314]], "relaxed_in": "r²SCAN", "starting_structure": "a calculated one from the Materials Project"}, "ground_state": {"method": "r²SCAN", "program": "dft", "energy_above_hull_meV_per_atom": 0, "magnetic_order": "none"}, "run_times": {"this_property": ["r²SCAN single point with band energies, 6 runs (4 atoms, 100 k-points): from 7 s (bands at 97 k-points) to 10 s (bands at 320 k-points) on 4 vCPUs (AMD EPYC), summing to 52 s.", "BoltzTraP2, band interpolation and Boltzmann transport (4 atoms, 2 bands, 579 irreducible k-points): 31 s on 4 vCPUs (AMD EPYC).", "Together these used 5.5 vCPU-minutes."]}}